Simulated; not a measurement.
{"formula": "YTi4N6", "space_group": "Cmcm", "property": "plasma frequency and Fermi velocity", "method": {"name": "r²SCAN", "program": "The DFT code and BoltzTraP2 26.3.1", "known_error": "In our tests on 28 metals, its plasma frequencies missed the measured ones by 13% in the median and were mostly too high, most of all in the magnets Fe and FeSn, at 1.7 and 2.6 times the measured."}, "notes": ["BoltzTraP2 interpolated the bands from 172 irreducible k-points. The sums over the Fermi surface are at 300 K, without spin–orbit coupling. The plasma frequency is Drude's, unscreened. All electrons are taken to have one mean free path λ, which isn't calculated. Correlations that make electrons heavier are left out."], "structure": {"cell": {"a": 3.016, "b": 9.947, "c": 15.403}, "sites": [["Y", "4c", 0, 0.1511, 0.25], ["Ti", "8f", 0, 0.1072, 0.6338], ["Ti", "8f", 0, 0.3706, 0.5488], ["N", "4a", 0, 0, 0], ["N", "4c", 0, 0.8276, 0.25], ["N", "8f", 0, 0.2679, 0.0837], ["N", "8f", 0, 0.4659, 0.6556]], "relaxed_in": "r²SCAN", "starting_structure": "a calculated one from the Alexandria database"}, "values": {"plasma_frequency_eV": 2.5, "rms_fermi_velocity_1e5_m_per_s": 3.96, "resistivity_times_mean_free_path_1e-16_ohm_m2": 34.8, "lowest_plasma_frequency_eV": 1.19, "highest_plasma_frequency_eV": 3.81, "resistivity_times_mean_free_path_along_best_axis_1e-16_ohm_m2": 15.8, "resistivity_times_mean_free_path_along_worst_axis_1e-16_ohm_m2": 92.5}, "ground_state": {"method": "r²SCAN", "program": "dft", "energy_above_hull_meV_per_atom": 0, "magnetic_order": "none"}, "notes_on_the_results": {"notes": ["The plasma frequency is 3.81 eV along a, 1.65 along b and 1.19 along c, with a root mean square of 2.50.", "The resistivity times λ is 15.8 × 10⁻¹⁶ Ω m² along a, 83.4 along b and 92.5 along c, with a harmonic mean of 34.8."]}, "run_times": {"this_property": ["r²SCAN single point with band energies, 3 runs (22 atoms, 216 k-points): from 10 s (bands at 72 k-points) to 27 s (bands at 320 k-points) on 16 vCPUs, summing to 54 s.", "BoltzTraP2, band interpolation and Boltzmann transport, 2 runs (22 atoms, 4 bands): 3 s (72 irreducible k-points) and 3 s (172 irreducible k-points) on 4 vCPUs.", "Together these used 15 vCPU-minutes."]}}